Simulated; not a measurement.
{"formula": "PbO", "space_group": "Cmce", "property": "refractive index and optical absorption", "method": {"name": "r²SCAN+rVV10 by independent particles, moved to HSE06's gap, without excitons, local fields, phonons or spin–orbit coupling", "program": "dft", "known_error": "In our tests on 54 crystals with direct gaps over 1.2 eV, it missed the refractive index measured below the gap by 3% on average, while Abbe numbers were about a quarter too high, and absorption near the edge was often only half the measured."}, "notes": ["Local fields would lower the index and the absorption most for light polarised perpendicular to its layers. In our tests on four layered semiconductors, that index less the one within the layers was 0.2 to 0.6 too high, so a large birefringence may be half the real one, and a small one many times too small or of the wrong sign. If p, d or f levels of Pb form a band edge, spin–orbit coupling mixes them, which can shrink the spread between polarisations.", "The onsets share the error of HSE06's gap. In our tests on 150 semiconductors to which it gave 1 to 4 eV, HSE06 missed the measured gap by 0.3 eV on average, and was up to about 1 eV too narrow in ionic ones.", "Coordinates of k are in the reciprocal axes of the conventional cell.", "The remaining notes are on the crystal's structure and ground state.", "The gap in r²SCAN+rVV10 is typically 20 to 30% too narrow, by our tests.", "With spin–orbit coupling a gap in r²SCAN+rVV10 is usually too narrow, so it needn't be nearer the real one than the gap without."], "caution": "Some of these results are doubtful; see the notes after them.", "values": {"refractive_index_at_long_wavelengths": 2.56, "electronic_permittivity": 6.55, "refractive_index_at_589_nm": 2.77, "refractive_index_at_589_nm_by_polarisation": {"along a": 2.88, "along b": 2.79, "along c": 2.63}, "birefringence_at_long_wavelengths": 0.154, "birefringence_at_589_nm": 0.242, "abbe_number": null, "onset_of_direct_absorption_at_1_per_μm_eV": 2.8, "onset_above_band_gap_eV": 0.25, "onset_of_direct_absorption_at_10_per_μm_eV": 3.14, "direct_absorption_at_589_nm_per_μm": 0, "efficiency_of_an_ideal_solar_cell_0.5_μm_thick_by_direct_absorption_percent": 6.3}, "measured": ["Measured on PbO (phase not stated): refractive index 2.51 (at 590 nm).", "Measured on PbO (litharge, P4/nmm): refractive index 2.665 (at 589 nm, in the basal plane).", "Measured on PbO (litharge, P4/nmm): refractive index 2.535 (at 671 nm, along c, lithium line).", "Measured on PbO (litharge, P4/nmm): refractive index 2.66 (at 589 nm, single listed value).", "Measured on PbO (litharge, P4/nmm): refractive index 2.61.", "Measured on PbO (P4/nmm): refractive index 2.665 (at 671 nm, in the basal plane).", "Measured on PbO (litharge, tetragonal): refractive index 2.535 (at 671 nm, along c, lithium light).", "Measured on PbO (phase not stated): size of the birefringence 0.13.", "Measured on PbO (massicot, Pbcm): size of the birefringence 0.2 (at 671 nm, greatest minus least index, Li light)."], "structure": {"cell": {"a": 4.867, "b": 5.093, "c": 12.068}, "sites": [["Pb", "8f", 0, 0.2405, 0.1352], ["O", "8f", 0, 0.1819, 0.3175]], "relaxed_in": "r²SCAN+rVV10", "starting_structure": "a calculated one from the Open Quantum Materials Database"}, "ground_state": {"method": "r²SCAN+rVV10", "program": "dft", "energy_above_hull_meV_per_atom": 35, "magnetic_order": "none"}, "notes_on_the_results": {"notes": ["Every transition is moved up by 0.50 eV, which makes the least direct gap 2.80 eV, as in HSE06. The band gap in HSE06 is 2.55 eV, and without phonons nothing is absorbed between the two.", "The transition across r²SCAN+rVV10's least direct gap, at a point near k = (0.38, 0.38, 0), is allowed: its Kane energy 2|p|²/m is 3.28 eV, as a mean over polarisations (5.9 along a, 3.9 along b and 0.00 along c).", "Some polarisation reaches 1 per μm at 2.80 eV, and at 3.10 eV all of them do, a spread of 0.30 eV. By axis, it is first reached at 2.80 eV along a, 2.80 eV along b and 3.10 eV along c.", "Up to 10 eV, the mean ε₂, smoothed by 0.1 eV, has a peak of 10 at 4.7 eV.", "The mean index rises by 0.2147 from 656 to 486 nm, for an Abbe number of 8.2, which doesn't count, since with phonons the crystal would absorb some of that light across its indirect gap.", "Sunlight (AM1.5G) offers 5.6 mA/cm² above the band gap of 2.55 eV, of which a film 500 nm thick on a mirror, with no reflection at its front, absorbs 3.1 by direct transitions. With only the radiative loss of a perfect absorber with that gap, a film's efficiency would be 6.3%.", "Spin–orbit coupling, which is left out, narrows the least direct gap by 0.12 eV, and may move the onsets by as much.", "The remaining notes are on the crystal's structure and ground state.", "The crystal lies 35 meV per atom above another structure of this formula, a measured one (COD 9012701) in space group P4/nmm."]}, "run_times": {"this_property": ["HSE06 single point with band energies (8 atoms, 98 k-points, bands at 6 k-points): 15 s on 16 vCPUs (AMD EPYC).", "r²SCAN+rVV10 single point with independent-particle optics (8 atoms, 128 k-points, 70 bands, k·p interpolation between the k-points): 48 s on 4 vCPUs (AMD EPYC).", "r²SCAN+rVV10 single point with independent-particle optics (8 atoms, 128 k-points, 1 k-point for the optics, 14 empty bands): 12 s on 4 vCPUs (AMD EPYC).", "Together these used 8.0 vCPU-minutes."]}}